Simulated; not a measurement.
{"material": "TiNiGa on Ge(110)", "family": "metallic compounds on silicon and germanium", "design": {"semiconductor": "Ge", "face": "(110)", "contact": "TiNiGa"}, "name": "TiNiGa on Ge(110)", "semiconductor": "Ge", "semiconductor_face": "(110)", "contact": "TiNiGa", "contact_structure": "relaxed from COD 1522447", "contact_space_group": "P-62m", "spin": "collinear, started from parallel moments", "terminating_element": null, "segregated_element": null, "method": "Periodic cells of alternating semiconductor and contact, each with two interfaces and its own orientation of the contact, which takes the strain. The learned potential PET-MAD chose each cell's endings and arrangement. Our DFT code then relaxed all but the semiconductor's middle in r²SCAN (PAW, 480 eV). A barrier joins r²SCAN's Fermi level to the bulk's HSE06 band edges through the electrostatic potential in that middle, with spin–orbit coupling in the valence edge. It and the interface energy are means of the cell's two interfaces. The interface energy is against the bulk semiconductor and the strained contact, whose strain energy is r²SCAN's, at the chemical potentials given, which are in the middle of any range that is left free, and against the pure element for any added atoms. What any stress in that crystal adds to their difference is taken out. The comparison with measurements doesn't test that strain energy. The interface energy with no reservoir has each cell at the potentials that favour it least, of those that the two crystals allow. A relaxation has settled once its forces are under 0.12 eV/Å and the next step promises under 0.03 eV, or once they are under 0.35 eV/Å and two steps have gained under 0.03 eV.", "check_against_measurements": {"summary": "This method failed its comparison with measurements on such contacts. Against published barriers of 12 compound contacts on Si and Ge, half of them sputtered nitrides and most with one reading, it was 0.30 eV off (root mean square). The difference between two contacts was 0.36 eV off, which is worse than the 0.26 eV of predicting none, and had the right sign in only 7 of 18 pairs that differ by 0.2 eV or more. Three of the nitrides, including the worst miss, had an amorphous layer at the interface, which the calculation lacks, but it fails without them too. SiGe and interface energies are unchecked. So these values are this method's, and aren't known to be a real contact's.", "properties": {}}, "known_limit": "In the comparison with measurements, six of the seven contacts on Ge whose electron barriers were calculated under 0.35 eV measure 0.49 to 0.60 eV. So a low calculated electron barrier on Ge, or a high one for holes, is probably not a real contact's.", "notes": ["every interface is clean and at 0 K; the search lets the outer 3 to 4 Å of each crystal mix, which for a reactive metal can take up most or all of the contact, as that may be only 11 Å thick", "the search is short and can miss the lowest arrangement, and the barriers have no image lowering or band bending", "the k-mesh is shifted to leave out the zone's centre, so states at a band's very edge aren't sampled; a negative barrier means that the Fermi level lies in the band, and its size is rough", "VASP supplied the band edges' small steps from the k-mesh to the true extrema, and the spin–orbit shift"], "caution": "Some of these results are doubtful; see the notes after them.", "electron_barrier_eV": 0.42, "hole_barrier_eV": 0.23, "hse06_band_gap_eV": 0.65, "interface_energy_J_per_m2": 0.62, "interface_energy_with_no_reservoir_J_per_m2": 1.79, "values_are": "means over the cells", "cells_without_a_result": 0, "barrier_standard_error_eV": 0.14, "barrier_standard_error_is": "from the 0.14 eV by which such a contact's cells usually scatter", "chemical_potentials_against_the_elements_eV": {"Ge": 0.0, "Ti": -0.59, "Ni": -0.59, "Ga": -0.59}, "cells": [{"contact_face": "(10-10)", "contact_strains_percent": [6.8, 2.4], "area_angstrom2": 68.3, "formula": "Ga18Ge78Ni17Ti26", "electron_barrier_eV": 0.42, "hole_barrier_eV": 0.23, "interface_energy_J_per_m2": 0.62, "rough_electron_barriers_at_the_semiconductors_upper_and_lower_faces_from_the_field_in_its_middle_eV": [0.35, 0.49], "k_mesh": [4, 4, 1], "largest_force_eV_per_angstrom": 0.084, "relaxation_settled": true, "thickest_mixed_layer_angstrom": 2.5, "contact_atoms": 61, "contact_atoms_over_3.6_angstrom_from_the_semiconductors": 33, "structure_from_the_learned_potential": {"lattice_angstrom": [[4.013, 5.676, 0.0], [-8.027, 5.676, 0.0], [-3.472, 2.162, 38.327]], "species": ["Ga", "Ga", "Ga", "Ni", "Ni", "Ni", "Ti", "Ti", "Ti", "Ti", "Ti", "Ti", "Ge", "Ge", "Ge", "Ge", "Ge", "Ge", "Ti", "Ge", "Ge", "Ge", "Ge", "Ge", "Ge", "Ge", "Ge", "Ge", "Ge", "Ge", "Ge", "Ge", "Ge", "Ge", "Ge", "Ge", "Ge", "Ge", "Ge", "Ge", "Ge", "Ge", "Ge", "Ge", "Ge", "Ge", "Ge", "Ge", "Ge", "Ge", "Ge", "Ge", "Ge", "Ge", "Ge", "Ge", "Ge", "Ge", "Ge", "Ge", "Ge", "Ge", "Ge", "Ge", "Ge", "Ge", "Ge", "Ge", "Ge", "Ge", "Ge", "Ge", "Ge", "Ge", "Ge", "Ge", "Ge", "Ge", "Ge", "Ge", "Ge", "Ge", "Ge", "Ge", "Ge", "Ti", "Ge", "Ge", "Ge", "Ge", "Ti", "Ge", "Ti", "Ti", "Ti", "Ti", "Ti", "Ge", "Ni", "Ni", "Ga", "Ga", "Ga", "Ti", "Ti", "Ti", "Ga", "Ga", "Ga", "Ni", "Ni", "Ni", "Ga", "Ga", "Ga", "Ni", "Ni", "Ni", "Ti", "Ti", "Ti", "Ti", "Ti", "Ti", "Ni", "Ni", "Ni", "Ga", "Ga", "Ga", "Ti", "Ti", "Ti", "Ga", "Ga", "Ga", "Ni", "Ni", "Ni"], "cartesian_positions_angstrom": [[-3.276, 10.342, -15.035], [1.922, 6.606, -14.873], [-0.427, 8.447, -14.914], [-1.647, 6.349, -14.634], [-4.96, 8.506, -14.506], [0.626, 4.619, -14.459], [-4.528, 5.887, -14.292], [0.746, 1.774, -14.118], [-1.8, 3.795, -14.008], [-2.702, 8.335, -13.029], [2.998, 4.888, -12.847], [0.037, 6.662, -12.54], [-6.507, 5.287, -12.705], [-1.368, 1.725, -12.532], [-2.605, 5.835, -12.568], [-4.269, 3.698, -12.4], [0.473, 3.972, -12.172], [-5.366, 8.065, -12.143], [-1.979, 3.887, -11.002], [-2.148, 7.352, -10.319], [-4.113, 11.122, -10.252], [-0.101, 5.764, -10.032], [2.035, 7.069, -9.99], [-6.011, 6.861, -10.077], [-3.927, 5.524, -9.989], [-5.978, 8.436, -8.111], [0.035, 4.24, -8.056], [-2.015, 2.878, -7.987], [-2.011, 8.492, -8.053], [-4.008, 9.92, -8.074], [-4.027, 4.223, -7.946], [-2.007, 7.095, -6.02], [-6.02, 7.095, -6.02], [2.007, 7.095, -6.02], [-4.013, 5.676, -6.02], [-8.027, 5.676, -6.02], [0.0, 5.676, -6.02], [-4.013, 4.257, -4.013], [-4.013, 9.932, -4.013], [0.0, 4.257, -4.013], [-2.007, 8.514, -4.013], [-6.02, 8.514, -4.013], [-2.007, 2.838, -4.013], [-2.007, 7.095, -2.007], [-6.02, 7.095, -2.007], [2.007, 7.095, -2.007], [-4.013, 5.676, -2.007], [-8.027, 5.676, -2.007], [0.0, 5.676, -2.007], [-4.013, 4.257, 0.0], [-4.013, 9.932, 0.0], [0.0, 4.257, 0.0], [-2.007, 8.514, 0.0], [-6.02, 8.514, 0.0], [-2.007, 2.838, 0.0], [-2.007, 7.095, 2.007], [-6.02, 7.095, 2.007], [2.007, 7.095, 2.007], [-4.013, 5.676, 2.007], [-8.027, 5.676, 2.007], [0.0, 5.676, 2.007], [-4.013, 4.257, 4.013], [-4.013, 9.932, 4.013], [0.0, 4.257, 4.013], [-2.007, 8.514, 4.013], [-6.02, 8.514, 4.013], [-2.007, 2.838, 4.013], [-2.007, 7.095, 6.02], [-6.02, 7.095, 6.02], [2.007, 7.095, 6.02], [-4.013, 5.676, 6.02], [-8.027, 5.676, 6.02], [0.0, 5.676, 6.02], [-0.002, 4.173, 7.965], [-2.069, 2.868, 8.019], [-3.96, 9.949, 8.02], [-5.958, 8.538, 8.043], [-2.002, 8.476, 8.044], [-4.075, 4.311, 8.121], [0.002, 5.549, 9.936], [1.974, 7.023, 9.947], [0.101, 0.141, 9.958], [-1.953, 7.042, 10.055], [-5.869, 7.236, 10.15], [-3.976, 5.486, 10.398], [-1.193, 8.978, 11.865], [1.147, 7.627, 12.204], [-3.416, 10.598, 12.155], [-0.006, 4.585, 12.222], [-5.756, 8.699, 12.303], [-0.222, 1.86, 12.362], [-2.704, 6.874, 12.564], [-5.209, 6.111, 13.003], [-2.526, 4.301, 13.14], [2.055, 5.139, 13.894], [-0.533, 6.801, 14.021], [-3.485, 8.85, 14.011], [-4.834, 3.862, 14.343], [-7.737, 6.013, 14.306], [-1.794, 1.879, 14.379], [-6.28, 7.896, 14.747], [-0.496, 3.889, 14.848], [-3.257, 6.132, 15.001], [-2.976, 3.504, 16.283], [-5.779, 5.516, 16.239], [-0.38, 1.61, 16.475], [1.066, 6.366, 16.249], [-1.802, 8.192, 16.309], [-4.371, 10.26, 16.238], [-1.31, 5.712, 16.256], [-4.317, 7.813, 16.256], [1.353, 3.953, 16.314], [-0.583, 4.039, 17.832], [-3.34, 5.977, 17.689], [-6.08, 7.888, 17.87], [-2.173, 2.065, 18.195], [-4.863, 3.981, 18.076], [-7.334, 5.711, 18.187], [-0.642, 6.862, 18.472], [-3.417, 8.768, 18.501], [2.048, 5.079, 18.605], [-2.714, 4.075, 19.634], [-5.288, 5.971, 19.657], [-0.03, 2.14, 19.757], [-0.096, 4.87, 20.074], [-2.706, 6.673, 19.984], [-5.55, 8.726, 20.087], [1.308, 6.952, 20.487], [-1.337, 8.799, 20.313], [-3.946, 10.679, 20.454], [-1.075, 6.428, 21.897], [-3.712, 8.219, 21.757], [1.612, 4.418, 21.989], [-1.167, 3.581, 21.904], [-3.668, 5.462, 21.98], [-6.33, 7.248, 21.948], [-3.596, 3.024, 21.967], [-6.001, 4.83, 21.885], [-0.73, 1.072, 21.94]]}, "structure_relaxed_in_r2scan": {"lattice_angstrom": [[4.013, 5.676, 0.0], [-8.027, 5.676, 0.0], [-3.483, 2.166, 38.3]], "species": ["Ga", "Ga", "Ga", "Ni", "Ni", "Ni", "Ti", "Ti", "Ti", "Ti", "Ti", "Ti", "Ge", "Ge", "Ge", "Ge", "Ge", "Ge", "Ti", "Ge", "Ge", "Ge", "Ge", "Ge", "Ge", "Ge", "Ge", "Ge", "Ge", "Ge", "Ge", "Ge", "Ge", "Ge", "Ge", "Ge", "Ge", "Ge", "Ge", "Ge", "Ge", "Ge", "Ge", "Ge", "Ge", "Ge", "Ge", "Ge", "Ge", "Ge", "Ge", "Ge", "Ge", "Ge", "Ge", "Ge", "Ge", "Ge", "Ge", "Ge", "Ge", "Ge", "Ge", "Ge", "Ge", "Ge", "Ge", "Ge", "Ge", "Ge", "Ge", "Ge", "Ge", "Ge", "Ge", "Ge", "Ge", "Ge", "Ge", "Ge", "Ge", "Ge", "Ge", "Ge", "Ge", "Ti", "Ge", "Ge", "Ge", "Ge", "Ti", "Ge", "Ti", "Ti", "Ti", "Ti", "Ti", "Ge", "Ni", "Ni", "Ga", "Ga", "Ga", "Ti", "Ti", "Ti", "Ga", "Ga", "Ga", "Ni", "Ni", "Ni", "Ga", "Ga", "Ga", "Ni", "Ni", "Ni", "Ti", "Ti", "Ti", "Ti", "Ti", "Ti", "Ni", "Ni", "Ni", "Ga", "Ga", "Ga", "Ti", "Ti", "Ti", "Ga", "Ga", "Ga", "Ni", "Ni", "Ni"], "cartesian_positions_angstrom": [[-3.248, 10.357, -15.025], [1.927, 6.62, -14.869], [-0.407, 8.42, -14.879], [-1.631, 6.335, -14.642], [-4.937, 8.507, -14.524], [0.628, 4.648, -14.521], [-4.502, 5.957, -14.272], [0.769, 1.769, -14.119], [-1.793, 3.771, -14.079], [-2.69, 8.316, -12.905], [3.034, 4.916, -12.842], [0.071, 6.642, -12.508], [-6.479, 5.306, -12.703], [-1.337, 1.781, -12.497], [-2.543, 5.799, -12.581], [-4.236, 3.7, -12.382], [0.53, 3.963, -12.255], [-5.333, 8.084, -12.115], [-1.994, 3.952, -10.901], [-2.153, 7.303, -10.287], [-4.119, 11.124, -10.262], [-0.112, 5.746, -9.985], [2.037, 7.053, -9.991], [-6.019, 6.87, -10.063], [-3.949, 5.517, -9.964], [-5.969, 8.438, -8.095], [0.03, 4.218, -8.037], [-2.056, 2.881, -7.981], [-2.028, 8.48, -8.043], [-4.01, 9.937, -8.069], [-4.064, 4.221, -7.925], [-2.007, 7.095, -6.02], [-6.02, 7.095, -6.02], [2.007, 7.095, -6.02], [-4.013, 5.676, -6.02], [-8.027, 5.676, -6.02], [0.0, 5.676, -6.02], [-4.013, 4.257, -4.013], [-4.013, 9.932, -4.013], [0.0, 4.257, -4.013], [-2.007, 8.514, -4.013], [-6.02, 8.514, -4.013], [-2.007, 2.838, -4.013], [-2.007, 7.095, -2.007], [-6.02, 7.095, -2.007], [2.007, 7.095, -2.007], [-4.013, 5.676, -2.007], [-8.027, 5.676, -2.007], [0.0, 5.676, -2.007], [-4.013, 4.257, 0.0], [-4.013, 9.932, 0.0], [0.0, 4.257, 0.0], [-2.007, 8.514, 0.0], [-6.02, 8.514, 0.0], [-2.007, 2.838, 0.0], [-2.007, 7.095, 2.007], [-6.02, 7.095, 2.007], [2.007, 7.095, 2.007], [-4.013, 5.676, 2.007], [-8.027, 5.676, 2.007], [0.0, 5.676, 2.007], [-4.013, 4.257, 4.013], [-4.013, 9.932, 4.013], [0.0, 4.257, 4.013], [-2.007, 8.514, 4.013], [-6.02, 8.514, 4.013], [-2.007, 2.838, 4.013], [-2.007, 7.095, 6.02], [-6.02, 7.095, 6.02], [2.007, 7.095, 6.02], [-4.013, 5.676, 6.02], [-8.027, 5.676, 6.02], [0.0, 5.676, 6.02], [-0.012, 4.191, 7.97], [-2.064, 2.864, 8.021], [-3.967, 9.946, 8.004], [-5.978, 8.549, 8.043], [-2.011, 8.475, 8.028], [-4.078, 4.295, 8.093], [-0.033, 5.573, 9.938], [1.944, 7.024, 9.954], [0.065, 0.138, 9.961], [-2.011, 7.032, 10.013], [-5.892, 7.225, 10.153], [-4.027, 5.459, 10.36], [-1.188, 8.924, 11.875], [1.171, 7.598, 12.223], [-3.434, 10.547, 12.139], [-0.036, 4.568, 12.201], [-5.743, 8.745, 12.24], [-0.208, 1.796, 12.301], [-2.69, 6.834, 12.524], [-5.173, 6.036, 12.874], [-2.524, 4.267, 13.2], [2.073, 5.149, 13.896], [-0.567, 6.842, 14.03], [-3.427, 8.817, 14.006], [-4.847, 3.846, 14.334], [-7.723, 5.992, 14.276], [-1.744, 1.883, 14.376], [-6.25, 7.865, 14.63], [-0.47, 3.93, 14.872], [-3.26, 6.176, 14.98], [-2.959, 3.512, 16.266], [-5.763, 5.527, 16.188], [-0.354, 1.6, 16.409], [1.069, 6.343, 16.214], [-1.828, 8.212, 16.322], [-4.312, 10.258, 16.219], [-1.319, 5.739, 16.26], [-4.361, 7.842, 16.24], [1.436, 3.88, 16.246], [-0.542, 4.025, 17.792], [-3.357, 5.98, 17.678], [-6.091, 7.859, 17.871], [-2.183, 2.06, 18.151], [-4.922, 4.02, 18.075], [-7.273, 5.66, 18.16], [-0.621, 6.873, 18.443], [-3.436, 8.748, 18.521], [2.078, 5.074, 18.538], [-2.715, 4.048, 19.605], [-5.274, 5.989, 19.672], [-0.042, 2.114, 19.722], [-0.055, 4.847, 20.036], [-2.633, 6.608, 19.962], [-5.647, 8.782, 20.053], [1.335, 6.919, 20.462], [-1.352, 8.794, 20.291], [-3.961, 10.678, 20.419], [-1.049, 6.42, 21.884], [-3.734, 8.202, 21.714], [1.629, 4.436, 22.044], [-1.15, 3.568, 21.863], [-3.653, 5.446, 21.937], [-6.344, 7.288, 21.922], [-3.602, 3.021, 21.931], [-6.02, 4.839, 21.872], [-0.708, 1.055, 21.95]]}}], "notes_on_the_results": {"notes": ["in its cell the two crystals have mixed, so the interface isn't abrupt: the barrier there is that of the mixed layer found, and not of the contact's own crystal and face, and the interface energy includes the heat of that reaction, as far as this thin cell and short search let it go", "the search could add or remove atoms at the chemical potentials given, as if from a reservoir, and the interface energy includes what that gained; had the two crystals been their only source, with pure elements left over, the same cells would give 1.79 J/m², or less if those elements reacted in turn", "the learned potential has no spin; in r²SCAN the moments were started parallel, and some may have turned over; no other start was tried, though another order may lie lower, and the real crystal may be antiferromagnetic or nonmagnetic"]}, "run_times": ["structure search with the learned potential PET-MAD (139 atoms): 755 s on 16 vCPUs (AMD EPYC).", "r²SCAN relaxation in our DFT code (139 atoms): 826 s on 16 vCPUs (AMD EPYC).", "r²SCAN single point in our DFT code (139 atoms): 4,382 s on 60 vCPUs (Intel Xeon).", "r²SCAN relaxation of the bulk contact, strained and unstrained, in our DFT code (9 atoms): 216 s on 4 vCPUs (AMD EPYC)."]}